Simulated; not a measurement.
{"formula": "Ca2Ge3O8", "space_group": "C2/m", "property": "doping limits", "method": {"name": "r²SCAN supercells of the charged native defects, at one k-point, corrected for their size, and set against HSE06's band edges", "program": "VASP 6.6.1, with our DFT code for the band edges and the permittivity, and pydefect 0.10.1 for the correction", "known_error": "Where two crystals' limits differed by 0.75 eV or more, the one with the lower value had reached the higher measured carrier density in 26 of 26 p-type pairs, mostly against three oxides, and 36 of 47 n-type ones, and in wide gaps the limits can be too hopeful by 0.7 eV or more."}, "notes": ["The limits are from vacancies of Ca, Ge and O; interstitial Ca, Ge and O; the antisites O on Ca, O on Ge, Ca on O, Ge on O, Ge on Ca and Ca on Ge. Net charges are in brackets, with any spin. With its electrons paired, each is taken at its usual charges, or, if it has none, at growing charges of both signs, up to one that is too great for it, and beyond 4 only as far as its ions' full charges lead. Unpaired electrons are tried where one of those states has a level for them. A listed state needn't be the defect's stable one anywhere in the gap, and at a high charge may include carriers that the host traps beside it. The supercell has 78 atoms, and its images lie 9.8 Å apart. There, at one mean-value k-point, away from Γ, VASP relaxed 132 defect structures with PBEsol, and then, with r²SCAN, each defect's best at each charge that it held. A relaxation stops, often at its first step in the second functional, once it is predicted to gain under 4 meV more in the first or 8 meV in the second, and that gain is counted. One that runs out of steps may have up to 50 meV left. The size correction (after Kumagai and Oba) uses a static permittivity of 8.2 to 12.4 by axis.", "A limit is the Fermi level at which the first of these native defects costs nothing, and says nothing of whether a dopant dissolves or is shallow.", "The remaining notes are on the crystal's structure and ground state.", "The gap in r²SCAN is typically 20 to 30% too narrow, by our tests."], "caution": "Some of these results are doubtful; see the notes after them.", "values": {"host_band_gap_eV": 5.06, "p_type_limit_above_valence_band_eV": 1.05, "n_type_limit_below_conduction_band_eV": 0.28, "growth_for_these_limits": "the best for each doping"}, "structure": {"cell": {"a": 11.143, "b": 5.88, "c": 4.92, "beta": 110.17}, "sites": [["Ca", "4i", 0.2771, 0, 0.8354], ["Ge", "2a", 0, 0, 0], ["Ge", "4h", 0, 0.2642, 0.5], ["O", "4i", 0.0972, 0, 0.4031], ["O", "4i", 0.3948, 0, 0.5387], ["O", "8j", 0.0983, 0.2205, 0.8899]], "relaxed_in": "r²SCAN", "starting_structure": "a calculated one from the Open Quantum Materials Database"}, "ground_state": {"method": "r²SCAN", "program": "our DFT code", "energy_above_hull_meV_per_atom": 18, "magnetic_order": "none"}, "notes_on_the_results": {"notes": ["Aligned by the mean electrostatic potential, HSE06's valence-band top lies 0.85 eV below r²SCAN's, and its conduction-band bottom 0.35 eV above r²SCAN's, whose gap is 3.87 eV with the supercell's settings. The chemical potentials are bounded by the crystal's competing phases, calculated in our DFT code with r²SCAN at 0 K, and by O₂ at 1000 K and 1 bar, with free energies from CODATA and the NIST-JANAF tables. Any lower form of its own formula is ignored. These energies put the crystal 18 meV per atom above its competing phases of other formulas, which is within the functional's error, so it is taken as level with them, which narrows the chemical potentials' range or fixes them.", "p-type limit: 1.05 eV, counted from the valence-band top into the gap. With the Fermi level there, the O vacancy (2+) and interstitial Ge (4+) cost nothing. This is with chemical potentials, counted from the elements at 0 K, of −5.98 eV for Ca, −3.40 eV for Ge and −1.10 eV for O, in equilibrium with O₂ gas at 1000 K and 1 bar, solid CaGe₂O₅ from the Materials Project and solid CaGeO₃ from the Materials Project.", "In that growth, with the Fermi level at the valence-band top, the formation energies, in the order in which the donors would pin it, are −2.11 eV for the O vacancy (2+), −4.21 eV for interstitial Ge (4+), −1.50 eV for Ge on Ca (2+), −3.88 eV for Ge on O (6+), −1.70 eV for Ca on O (4+), −1.49 eV for Ge on O (5+, spin 1/2), −0.91 eV for Ge on O (4+), −0.19 eV for interstitial Ca (2+), 0.42 eV for interstitial Ge (3+, spin 1/2), 0.57 eV for Ca on O (3+, spin 1/2), 0.51 eV for Ge on Ca (+, spin 1/2), 2.05 eV for Ge on O (3+, spin 1/2), 1.77 eV for interstitial Ge (2+), 0.93 eV for the O vacancy (+, spin 1/2), 3.02 eV for O on Ca (3+, spin 1/2), 2.94 eV for Ca on O (2+), 3.51 eV for O on Ca (2+, spin 1), 3.91 eV for Ge on O (2+), 5.93 eV for O on Ge (3+, spin 1/2), 5.91 eV for O on Ge (2+, spin 1), 4.41 eV for O on Ca (+, spin 1/2), 5.02 eV for interstitial Ge (+, spin 1/2), 6.72 eV for O on Ge (+, spin 1/2) and 7.61 eV for Ge on O (+, spin 1/2). Where a defect costs more at a greater charge, by these energies it never takes that charge with the Fermi level in the gap. Around the O vacancy (2+), its 2 nearest Ge (at first 1.88 Å away) move about 0.25 Å outwards, and its nearest Ca (at first 2.27 Å away) moves about 0.1 Å outwards.", "n-type limit: 0.28 eV, counted from the conduction-band bottom into the gap. With the Fermi level there, the Ca vacancy (2−) costs nothing. This is with chemical potentials, counted from the elements at 0 K, of −4.28 eV for Ca, 0.00 eV for Ge and −2.80 eV for O, in equilibrium with elemental Ge, solid CaGe₂O₅ from the Materials Project and solid CaGeO₃ from the Materials Project.", "In that growth, with the Fermi level at the conduction-band bottom, the formation energies, in the order in which the acceptors would pin it, are −0.56 eV for the Ca vacancy (2−), −0.48 eV for Ca on Ge (2−), −0.74 eV for the Ge vacancy (4−), 2.52 eV for O on Ge (6−), 1.42 eV for the Ge vacancy (3−, spin 1/2), 2.55 eV for O on Ge (5−, spin 1/2), 1.21 eV for interstitial O (2−), 2.60 eV for O on Ge (4−), 3.57 eV for O on Ca (4−), 4.99 eV for Ge on O (4−), 4.06 eV for O on Ca (3−, spin 1/2), 4.57 eV for O on Ge (3−, spin 1/2), 5.03 eV for Ge on O (3−, spin 1/2), 3.66 eV for Ge on O (2−), 3.71 eV for O on Ca (2−), 9.59 eV for Ca on O (4−), 8.34 eV for Ca on O (3−, spin 1/2), 2.98 eV for Ca on Ge (−, spin 1/2), 3.06 eV for interstitial O (−, spin 1/2), 6.65 eV for O on Ge (2−), 7.23 eV for Ca on O (2−), 3.69 eV for Ge on O (−, spin 1/2), 3.79 eV for the Ca vacancy (−, spin 1/2), 5.76 eV for O on Ca (−, spin 1/2), 7.74 eV for Ca on O (−, spin 1/2) and 9.55 eV for O on Ge (−, spin 1/2). Where a defect costs more at a greater charge, by these energies it never takes that charge with the Fermi level in the gap. Around the Ca vacancy (2−), its 6 nearest O (at first 2.27 to 2.47 Å away) move about 0.1 Å outwards.", "HSE06 often falls short in a gap this wide. DD-RSH-CAM, a hybrid whose exact exchange follows the crystal's screening in r²SCAN, puts the band edges 6.9 eV apart, by our DFT code and without spin–orbit coupling. In oxides that is often 0.5 eV or more too wide. With its edges in place of HSE06's, the same defects would give a p-type limit of 2.35 eV and an n-type limit of 0.79 eV. In our tests on four oxides and nitrides, published n-type limits lay within about 0.2 eV of DD-RSH-CAM's, and three p-type ones between the two hybrids'.", "O on Ca (4+) and O on Ge (4+) are left out, since each doesn't hold that charge here, and takes electrons from the valence band or from distant atoms. Whether a defect holds a charge was tested only in PBEsol or r²SCAN, so a state that is left out might be held with the Fermi level between r²SCAN's band edge and HSE06's. One of the runs for O on Ge (6−) gave no usable energy, so a cheaper form may have been missed. A hole or an electron in a wide orbital that is made of a band's own states is taken to move with that band's edge from r²SCAN to HSE06. The formation energies above include that change, which is 0.85 eV for the Ca vacancy (−, spin 1/2)."]}, "run_times": {"this_property": ["Our DFT code, r²SCAN single point (13 atoms, 60 k-points): 5 s on 4 vCPUs (Intel Xeon).", "Our DFT code, HSE06 single point with band energies (13 atoms, 32 k-points, bands at 4 k-points): 42 s on 16 vCPUs (AMD EPYC).", "Our DFT code, r²SCAN single point with band energies (13 atoms, 135 k-points, bands at 4 k-points): 11 s on 4 vCPUs (AMD EPYC).", "Our DFT code, r²SCAN DFPT Γ-point phonons, permittivity and Born charges with their ground state (13 atoms, 60 k-points, further k-points of its own for the field's response): 46 s on 4 vCPUs (Intel Xeon 6975P-C).", "pydefect, finite-size charge corrections, 183 runs: 1 to 4 s each on 4 vCPUs, summing to 7.6 min.", "Our DFT code, r²SCAN DFPT permittivity and Born charges with their ground state (13 atoms, 60 k-points, further k-points of its own for the field's response): 11 s on 16 vCPUs (AMD EPYC).", "Our DFT code, RPA@r²SCAN dielectric matrix at one q-point with its ground state (13 atoms, 4 k-points, 631 empty bands, 150 eV screening cutoff): 8 s on 16 vCPUs (AMD EPYC).", "Our DFT code, DD-RSH-CAM single point (13 atoms, 32 k-points): 1.7 min on 16 vCPUs (AMD EPYC 7R43).", "Our DFT code, DD-RSH-CAM's screened stand-in single point with band energies (13 atoms, 32 k-points, bands at 4 k-points): 63 s on 16 vCPUs (AMD EPYC).", "Its runs, timed or not, include those on the perfect crystal, and any on an element, but not those behind its hull of competing phases."]}}